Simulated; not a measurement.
{"material": "amorphous SiO₂/largely crystalline HfO₂ with an oxide layer of 50% Ge and 50% Ho", "family": "dipole layers between amorphous silica and largely crystalline hafnia", "design": {"dopant": "Ho", "codopant": "Ge", "share": 50}, "added_cations_1e14_per_cm2": {"Ge": 3.63, "Ho": 3.63}, "method": "Learned potentials made this structure. NEP89 quenched the two films, and PET-MAD relaxed them, and then, with every mass set to 25 u, melted the middle of the stack at 5000 K, held it at 3200 K for 4.5 ps, cooled it to 1400 K in 9 ps and then to 100 K, and relaxed it. r²SCAN in our DFT code at 500 eV (PAW, Γ point, dipole correction) then relaxed it for up to 12 steps, towards 0.12 eV/Å. Atoms tagged 0 stayed where the potentials put them, and those tagged 2 moved as one body. The undoped stacks' and crystalline oxides' values were calculated beforehand in our DFT code, with the same PAW files. A threshold shift is the vacuum step of a blank, which is the same stack with a layer of HfO₂, less this stack's. The learned potential is poor for open 4f shells, so it melted Y in place of Ho, and only the DFT relaxation tells the two apart. There Ho is trivalent, with its 4f electrons held in the core, so their levels are left out of the gap.", "check_against_measurements": "This method missed its check: for six elements, differences between mean shifts were 0.32 V off, where 0.25 was allowed and predicting no change gives 0.44. That supports a large change's direction, and not its size. The other quantities are unchecked. No measured shift was compared for Ge. No measured shift was compared for Ho.", "limits": "There is no silicon channel, gate metal or fixed charge, and the layer was put at the interface by hand. The potentials have no explicit long-range electrostatics. PET-MAD's energies favour large dipoles more than r²SCAN's do, so it probably exaggerates differences between layers. The slab's free faces can set its gap. The melt's height is fixed by an assumed volume for each oxide, which the added thickness mostly repeats.", "note": "This is one small glass. Its step scatters from glass to glass by 0.6 to 1.2 V, depending on the layer, so only the mean of many is a prediction. A state's shares are as our DFT code divides it among the atoms, and another division would give other shares.", "caution": "Some of these results are doubtful; see the notes after them.", "zero_of_the_shifts": "The blank only adds HfO₂ to HfO₂, which should shift nothing, yet its vacuum step lies 0.26 ± 0.05 V from that of the stack with no layer, for an unknown cause. So the zero of these shifts is unsure by about that much, and those from the blank were mostly more negative than the measured ones. This layer's mean shift is negative from the blank and positive from the stack with no layer, so the calculation doesn't show which way it moves a threshold.", "threshold_shift_of_all_cells_V": {"mean": -0.225, "standard_error": 0.069, "cells": 126, "mean_from_the_stack_with_no_layer": 0.033}, "r2SCAN": {"vacuum_step_hafnia_less_silica_eV": -0.632, "slab_gap_eV": 3.186, "highest_filled_state_shares": {"O": 0.95, "Si": 0.03, "Hf": 0.01, "Ho": 0.0, "Ge": 0.0}, "lowest_empty_state_shares": {"O": 0.49, "Si": 0.45, "Hf": 0.0, "Ho": 0.0, "Ge": 0.05}, "threshold_shift_V": -0.116, "largest_force_left_eV_per_angstrom": 0.244, "dopants": {"Ge": {"effective_coordination_number": 4.11, "oxygen_bond_angstrom": 1.771, "share_of_its_oxygens_on_Si": 0.33, "share_of_its_oxygens_on_Hf": 0.4}, "Ho": {"effective_coordination_number": 5.84, "oxygen_bond_angstrom": 2.304, "share_of_its_oxygens_on_Si": 0.33, "share_of_its_oxygens_on_Hf": 0.67}}, "Si_O_Si_bridges": 38, "oxygens_on_one_Si": 18, "O_O_bonds": 0}, "structure_from_the_learned_potentials": {"cell_angstrom": [10.5, 10.5, 29.0], "elements": "O Si Si O Si Si O O O O O O O O Si Si O Si O O Si O Si O O O O O O O O O Si Si Si Si O Si O O O O O O O O O Si Si Si O O Si O Si Si Si O O Si O Si O O O O O O O O Si O O O O Hf O Hf Hf O O Hf O O Hf O O O O O O O O O Hf O O O O Hf Hf O Hf Hf Hf O O Hf O Hf O O Hf Hf Hf O Hf O Hf Hf O Hf O O O O O O O O O O O O Hf O O Hf O O Hf Hf O O Ho O O O O Ge O Ho O O Ge O O O O Ho O Ge Ho Ge O O", "tags": "0011110101001001111010101000011110000011100111111000010001011110000010012121122121112112222211121212122112222122222112121111111221211112222112121111111111111111111111", "positions_angstrom": [[3.792, 8.636, 7.612], [7.759, 6.128, 5.879], [8.655, 1.03, 8.624], [6.385, 9.604, 17.869], [10.171, 8.89, 8.627], [0.269, 0.002, 13.181], [2.529, 9.743, 5.682], [4.397, 5.012, 9.806], [0.84, 8.974, 7.486], [9.631, 7.42, 8.769], [9.82, 1.981, 8.014], [0.315, 0.647, 5.994], [0.334, 9.416, 9.994], [5.934, 2.507, 5.588], [5.158, 8.145, 8.353], [6.148, 0.129, 16.541], [8.17, 7.599, 16.194], [3.165, 0.867, 9.051], [2.059, 7.778, 11.148], [5.305, 6.587, 7.97], [2.344, 2.019, 13.956], [7.894, 6.068, 7.49], [5.884, 7.846, 11.322], [7.062, 10.428, 5.542], [6.236, 3.214, 9.715], [6.581, 5.103, 5.43], [7.075, 1.338, 7.74], [5.059, 8.904, 5.305], [7.426, 7.683, 5.47], [5.234, 8.484, 9.925], [1.458, 10.102, 12.142], [8.342, 1.458, 10.13], [5.428, 4.215, 10.797], [0.003, 4.905, 6.017], [1.467, 10.311, 6.767], [2.9, 5.617, 5.812], [6.392, 8.9, 7.61], [5.436, 4.038, 5.896], [5.336, 1.034, 10.747], [2.374, 6.787, 13.842], [2.454, 5.094, 11.527], [0.161, 3.307, 5.864], [8.515, 2.015, 5.691], [7.259, 7.157, 10.875], [3.378, 1.335, 12.855], [1.236, 0.789, 14.324], [2.98, 1.967, 10.235], [5.883, 5.531, 15.626], [5.821, 1.736, 9.326], [7.073, 1.446, 6.122], [10.377, 5.223, 7.616], [4.625, 1.343, 8.32], [3.629, 8.592, 5.976], [8.895, 5.141, 9.845], [6.535, 8.962, 5.971], [9.963, 1.967, 6.394], [4.356, 5.309, 8.235], [4.559, 3.306, 11.81], [9.2, 5.596, 5.296], [4.044, 1.84, 11.482], [2.93, 9.98, 9.884], [1.744, 9.306, 10.779], [8.976, 9.991, 8.311], [1.372, 5.433, 5.344], [4.016, 4.548, 5.224], [2.956, 5.472, 7.437], [5.168, 4.098, 7.511], [2.117, 0.875, 7.841], [6.694, 1.573, 17.051], [3.246, 7.139, 5.404], [9.157, 5.873, 8.469], [4.548, 0.361, 16.453], [4.288, 7.493, 23.776], [2.092, 6.902, 18.778], [0.79, 10.307, 23.731], [7.169, 8.218, 14.279], [2.382, 4.202, 17.81], [0.79, 3.687, 22.241], [4.29, 8.939, 22.254], [10.049, 9.246, 13.826], [6.042, 5.102, 21.759], [2.542, 0.336, 19.674], [6.821, 9.934, 15.283], [4.401, 1.163, 19.352], [4.289, 3.686, 22.243], [8.422, 6.867, 13.434], [7.62, 1.224, 19.717], [6.042, 10.352, 21.769], [0.789, 5.053, 23.716], [7.787, 10.307, 23.73], [7.792, 5.054, 23.716], [2.54, 5.101, 21.76], [4.341, 9.075, 20.019], [0.241, 5.829, 15.73], [0.664, 8.278, 18.182], [7.787, 2.249, 23.772], [7.011, 6.473, 18.563], [7.787, 7.494, 23.774], [7.645, 3.884, 20.072], [6.038, 6.349, 23.346], [9.067, 5.718, 16.724], [4.287, 2.247, 23.774], [0.79, 8.941, 22.256], [7.804, 2.788, 18.352], [8.276, 5.592, 11.718], [2.54, 2.572, 21.958], [9.54, 7.826, 21.964], [7.789, 8.94, 22.255], [9.538, 10.353, 21.774], [6.03, 5.09, 19.624], [6.038, 7.826, 21.963], [2.539, 10.353, 21.771], [9.539, 6.348, 23.346], [9.538, 1.106, 23.355], [2.539, 6.349, 23.346], [2.593, 9.407, 18.256], [2.669, 5.092, 19.657], [0.789, 2.249, 23.77], [9.546, 0.223, 19.69], [6.039, 1.102, 23.353], [9.574, 1.651, 18.217], [7.918, 8.169, 18.163], [1.352, 8.339, 16.278], [4.241, 3.934, 20.115], [0.978, 3.989, 20.057], [4.369, 6.421, 19.62], [8.421, 3.537, 12.217], [9.538, 2.574, 21.96], [4.293, 10.305, 23.728], [5.773, 6.88, 14.814], [4.29, 5.053, 23.716], [10.388, 5.532, 12.414], [9.541, 9.525, 18.058], [0.738, 9.285, 20.054], [6.018, 0.03, 19.707], [9.54, 5.101, 21.758], [6.037, 2.574, 21.959], [7.788, 3.688, 22.241], [2.54, 7.827, 21.964], [9.439, 4.015, 17.733], [0.695, 2.86, 18.454], [2.539, 1.104, 23.354], [7.781, 9.146, 20.072], [0.789, 7.493, 23.775], [2.483, 10.402, 16.217], [4.513, 4.793, 15.912], [0.355, 3.038, 10.918], [1.554, 3.315, 13.431], [7.313, 4.925, 15.9], [2.954, 6.65, 12.169], [4.124, 7.518, 17.075], [2.612, 6.24, 16.086], [6.392, 4.971, 11.756], [9.683, 6.917, 18.262], [9.312, 2.329, 11.456], [9.702, 1.003, 12.518], [0.809, 1.37, 19.972], [2.151, 1.47, 17.838], [4.631, 6.935, 11.922], [0.073, 7.158, 13.981], [5.981, 3.803, 18.099], [1.011, 4.255, 12.021], [4.203, 2.678, 17.252], [3.754, 7.873, 18.735], [3.035, 2.193, 15.374], [6.252, 8.789, 12.602]]}, "structure_after_r2SCAN": {"cell_angstrom": [10.5, 10.5, 29.0], "elements": "O Si Si O Si Si O O O O O O O O Si Si O Si O O Si O Si O O O O O O O O O Si Si Si Si O Si O O O O O O O O O Si Si Si O O Si O Si Si Si O O Si O Si O O O O O O O O Si O O O O Hf O Hf Hf O O Hf O O Hf O O O O O O O O O Hf O O O O Hf Hf O Hf Hf Hf O O Hf O Hf O O Hf Hf Hf O Hf O Hf Hf O Hf O O O O O O O O O O O O Hf O O Hf O O Hf Hf O O Ho O O O O Ge O Ho O O Ge O O O O Ho O Ge Ho Ge O O", "tags": "0011110101001001111010101000011110000011100111111000010001011110000010012121122121112112222211121212122112222122222112121111111221211112222112121111111111111111111111", "positions_angstrom": [[3.792, 8.636, 7.612], [7.759, 6.128, 5.879], [8.618, 1.033, 8.575], [6.167, 9.517, 17.437], [10.16, 8.895, 8.617], [-0.002, -0.06, 13.072], [2.529, 9.743, 5.682], [4.425, 5.048, 9.816], [0.84, 8.974, 7.486], [9.63, 7.42, 8.791], [9.82, 1.981, 8.014], [0.315, 0.647, 5.994], [0.302, 9.456, 9.981], [5.934, 2.507, 5.588], [5.158, 8.145, 8.353], [5.958, 0.094, 16.166], [8.157, 7.665, 15.837], [3.141, 0.936, 9.055], [2.162, 7.723, 10.812], [5.305, 6.587, 7.97], [2.08, 2.058, 13.732], [7.894, 6.068, 7.49], [5.866, 7.855, 11.224], [7.062, 10.428, 5.542], [6.188, 3.235, 9.763], [6.581, 5.103, 5.43], [7.075, 1.338, 7.74], [5.059, 8.904, 5.305], [7.426, 7.683, 5.47], [5.168, 8.547, 9.893], [1.213, 9.58, 12.321], [8.204, 1.521, 10.038], [5.398, 4.236, 10.858], [0.003, 4.905, 6.017], [1.467, 10.311, 6.767], [2.9, 5.617, 5.812], [6.392, 8.9, 7.61], [5.436, 4.038, 5.896], [5.235, 1.069, 10.762], [2.323, 6.789, 13.578], [2.434, 5.056, 11.332], [0.161, 3.307, 5.864], [8.515, 2.015, 5.691], [7.154, 7.053, 10.702], [3.038, 1.314, 12.604], [0.951, 0.839, 14.115], [2.98, 2.168, 10.093], [5.852, 5.68, 15.073], [5.792, 1.755, 9.367], [7.073, 1.446, 6.122], [10.377, 5.223, 7.616], [4.625, 1.343, 8.32], [3.629, 8.592, 5.976], [8.862, 5.075, 9.795], [6.535, 8.962, 5.971], [9.963, 1.967, 6.394], [4.356, 5.309, 8.235], [4.492, 3.327, 11.858], [9.2, 5.596, 5.296], [3.927, 1.913, 11.41], [2.831, 10.16, 10.044], [1.69, 9.25, 10.781], [8.966, 9.994, 8.289], [1.372, 5.433, 5.344], [4.016, 4.548, 5.224], [2.956, 5.472, 7.437], [5.168, 4.098, 7.511], [2.117, 0.875, 7.841], [6.327, 1.51, 16.888], [3.246, 7.139, 5.404], [9.157, 5.873, 8.469], [4.383, 0.273, 15.936], [4.087, 7.524, 23.279], [1.909, 6.892, 18.236], [0.59, 10.338, 23.234], [7.407, 8.459, 13.984], [2.28, 4.203, 17.318], [0.589, 3.718, 21.744], [4.09, 8.97, 21.757], [9.535, 9.353, 13.743], [5.841, 5.133, 21.263], [2.311, 0.323, 19.201], [6.859, 10.144, 14.961], [4.181, 1.183, 18.883], [4.088, 3.718, 21.746], [8.512, 6.913, 13.216], [7.462, 1.274, 19.308], [5.841, 10.383, 21.273], [0.588, 5.084, 23.219], [7.587, 10.338, 23.234], [7.591, 5.085, 23.219], [2.339, 5.132, 21.263], [4.139, 9.107, 19.53], [0.188, 5.87, 15.359], [0.465, 8.284, 17.674], [7.586, 2.28, 23.275], [6.832, 6.478, 18.112], [7.586, 7.525, 23.278], [7.449, 3.925, 19.589], [5.838, 6.38, 22.849], [8.972, 5.739, 16.267], [4.087, 2.278, 23.277], [0.589, 8.972, 21.76], [7.62, 2.839, 17.919], [8.246, 5.608, 11.66], [2.34, 2.604, 21.462], [9.339, 7.857, 21.468], [7.589, 8.971, 21.758], [9.338, 10.384, 21.278], [5.815, 5.117, 19.133], [5.838, 7.857, 21.466], [2.338, 10.384, 21.275], [9.338, 6.379, 22.849], [9.337, 1.137, 22.858], [2.338, 6.38, 22.849], [2.392, 9.393, 17.771], [2.467, 5.11, 19.168], [0.589, 2.28, 23.274], [9.351, 0.255, 19.212], [5.838, 1.133, 22.856], [9.365, 1.669, 17.73], [7.763, 8.154, 17.779], [1.077, 8.45, 15.736], [4.04, 3.947, 19.609], [0.788, 4.003, 19.544], [4.168, 6.444, 19.134], [8.504, 3.565, 12.22], [9.338, 2.605, 21.464], [4.093, 10.336, 23.231], [5.908, 7.122, 14.46], [4.09, 5.084, 23.22], [10.402, 5.677, 12.152], [9.362, 9.539, 17.606], [0.575, 9.305, 19.556], [5.85, 0.1, 19.204], [9.339, 5.132, 21.262], [5.837, 2.605, 21.463], [7.587, 3.719, 21.745], [2.339, 7.858, 21.467], [9.275, 4.028, 17.268], [0.504, 2.852, 17.962], [2.338, 1.135, 22.857], [7.591, 9.192, 19.606], [0.589, 7.524, 23.278], [2.338, 10.372, 15.794], [4.454, 4.97, 15.296], [0.296, 3.078, 10.704], [1.316, 3.376, 13.248], [7.238, 4.982, 15.401], [2.946, 6.621, 11.946], [3.922, 7.554, 16.585], [2.564, 6.096, 15.726], [6.37, 4.933, 11.864], [9.527, 6.902, 17.872], [9.267, 2.39, 11.292], [9.698, 0.913, 12.107], [0.596, 1.397, 19.5], [1.959, 1.435, 17.396], [4.63, 6.961, 11.871], [0.123, 7.341, 13.757], [5.806, 3.858, 17.594], [0.923, 4.328, 11.799], [4.056, 2.591, 16.949], [3.568, 7.897, 18.245], [2.867, 2.207, 15.085], [6.357, 8.902, 12.344]]}, "notes_on_the_results": {"known_limit": "Where our DFT code holds a lanthanide's 4f shell in the core, it uses pslibrary's PAW files with an added f projector. That projector was set by agreement with VASP, so a repeat in VASP isn't wholly independent. "}, "run_times": ["melt and quench of 2 cells with the learned potential PET-MAD, 64 runs (166 atoms): 2,345 to 5,804 s each on 4 vCPUs (AMD EPYC, Intel Xeon).", "r²SCAN relaxation in our DFT code, 127 runs (166 atoms): 104 to 1,293 s each on 16 vCPUs (AMD EPYC, Intel Xeon).", "HSE06 single point in our DFT code, 4 runs (166 atoms): 643 to 992 s each on 16 vCPUs (AMD EPYC)."]}